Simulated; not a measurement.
{"formula": "CoRh6Ir", "space_group": "P4/mmm", "property": "magnetic moments under pressure", "method": {"name": "r²SCAN, from cells of slightly less and more volume with the shape and atoms relaxed, at 0 K", "program": "dft", "known_error": "In our tests of r²SCAN on three strongly magnetic metals, the net moment's fall with pressure was within 12% of the measured one in two of them, but three times too small in YFe₂, and in 29 crystals whose d ln m/d ln V was 1 or more, another meta-GGA found no magnetic order in half, and typically differed by a factor of two in the rest."}, "notes": ["The values leave out spin–orbit coupling.", "The remaining notes are on the crystal's structure and ground state.", "r²SCAN puts the magnetic metals Cr, Fe and Co too low in energy beside many of their compounds, so one that has been made can seem unstable, most of all where that element is among its competing phases.", "A non-collinear magnetic order, of which none was calculated, may be lower.", "r²SCAN can give a metal moments that are too large, or that the real one lacks, and can choose the wrong order."], "values": {"log_moment_slope_with_log_volume": 0.88, "hydrostatic_bulk_modulus_GPa": 272}, "structure": {"cell": {"a": 5.357, "c": 3.771}, "sites": [["Co", "1a", 0, 0, 0], ["Rh", "2f", 0, 0.5, 0], ["Rh", "4k", 0.2486, 0.2486, 0.5], ["Ir", "1c", 0.5, 0.5, 0]], "relaxed_in": "r²SCAN", "starting_structure": "a calculated one from the Alexandria database"}, "ground_state": {"method": "r²SCAN", "program": "dft", "energy_above_hull_meV_per_atom": 21, "magnetic_order": "antiferromagnetic"}, "notes_on_the_results": {"notes": ["With 2% less and more volume (steps of 0.02 in ln V), and the shape and atoms relaxed, in the same magnetic order, the pressure changes by +5.72 and −5.18 GPa, which is a bulk modulus of 272 GPa. Each 1% of volume changes a by 0.35% and c by 0.31%.", "The integral of the spin density's size, which is 0.40 μB per atom, changes by −1.87% when squeezed and by +1.66% when stretched, so d ln m/d ln V is 0.88."]}, "run_times": {"this_property": ["r²SCAN relaxation in a fixed cell, 5 runs (16 atoms, 400 k-points, spin-polarised): from 28 s (1 step) to 56 s (3 steps) on 16 vCPUs, summing to 3.9 min."]}}